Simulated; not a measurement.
{"formula": "LuCuZrS4", "space_group": "Imma", "property": "band gap", "method": {"name": "HSE06, without phonons or spin–orbit coupling, but for the values that name the coupling", "program": "dft", "known_error": "In our tests on nine compounds of Cu with an early transition metal, HSE06 was usually too wide, by 0.3 eV on average, and in two such oxides of Ag it was within 0.25."}, "notes": ["The change that spin–orbit coupling makes to the gap is from HSE06 made self-consistent with it."], "values": {"band_gap_eV": 0.76, "gap_type": "direct", "valence_top_at": "Γ", "conduction_bottom_at": "Γ", "least_direct_gap_eV": 0.76, "band_gap_with_spin_orbit_eV": 0.75, "least_direct_gap_with_spin_orbit_eV": 0.75}, "structure": {"cell": {"a": 7.436, "b": 7.505, "c": 10.585}, "sites": [["Lu", "4a", 0, 0, 0], ["Cu", "4e", 0, 0.25, 0.6223], ["Zr", "4c", 0.25, 0.25, 0.25], ["S", "8h", 0, 0.0088, 0.2523], ["S", "8i", 0.2495, 0.25, 0.4919]], "relaxed_in": "r²SCAN", "starting_structure": "a guess, made by putting other elements into another crystal's structure, and relaxing or resizing it with learned potentials"}, "ground_state": {"method": "r²SCAN", "program": "dft", "energy_above_hull_meV_per_atom": 0, "band_gap_eV": 0.08, "magnetic_order": "none"}, "run_times": {"this_property": ["HSE06 single point, 4 runs (14 atoms): from 14 s (3×3×3 k-mesh) to 24 s (48 k-points) on 16 vCPUs (AMD EPYC), summing to 79 s.", "HSE06 single point with band energies, 5 runs (14 atoms): from 15 s (3×3×3 k-mesh, bands at 2 k-points) to 29 s (4×4×4 k-mesh, bands at 4 k-points) on 16 vCPUs, summing to 1.8 min.", "r²SCAN+SOC single point with band energies (14 atoms, 5×5×5 k-mesh, with a search for the band edges over many further k-points): 17 s on 16 vCPUs (AMD EPYC).", "HSE06+SOC single point (14 atoms, 48 k-points): 3.4 min on 16 vCPUs (AMD EPYC).", "HSE06+SOC single point with band energies (14 atoms, 48 k-points, bands at 4 k-points): 2.3 min on 32 vCPUs (AMD EPYC).", "Together these used 3.0 vCPU-hours."]}}